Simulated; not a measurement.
{"formula": "AgInSnSe4", "space_group": "I-4", "property": "band gap under pressure", "method": {"name": "r²SCAN+rVV10, from cells of slightly less and more volume with the shape and atoms relaxed, at 0 K", "program": "dft", "known_error": "In our tests of r²SCAN on nine mostly stiff crystals without moments, the gap's dE/d ln V was on average 1.0 eV from the measured one and its dE/dP 7 meV per GPa, though a soft crystal's error per GPa can be many times that."}, "notes": ["The slopes leave out spin–orbit coupling, which can change them.", "The remaining notes are on the crystal's structure and ground state.", "r²SCAN+rVV10 puts Cu's and Ag's filled d levels too high, so such a compound's gap is typically 0.6 to 1.1 eV too narrow, and can close."], "caution": "Some of these results are doubtful; see the notes after them.", "structure": {"cell": {"a": 5.866, "c": 11.311}, "sites": [["Ag", "2a", 0, 0, 0], ["In", "2c", 0, 0.5, 0.25], ["Sn", "2b", 0, 0, 0.5], ["Se", "8g", 0.218, 0.2672, 0.6374]], "relaxed_in": "r²SCAN+rVV10", "starting_structure": "a calculated one from the Materials Project"}, "values": {"gap_slope_with_pressure_meV_per_GPa": -24.4, "gap_slope_with_log_volume_eV": 0.8, "least_direct_gap_slope_with_log_volume_eV": 0.8, "hydrostatic_bulk_modulus_GPa": 32.9}, "ground_state": {"method": "r²SCAN+rVV10", "program": "dft", "energy_above_hull_meV_per_atom": 6, "band_gap_eV": 1.06, "band_gap_with_spin_orbit_eV": 0.97, "magnetic_order": "none"}, "notes_on_the_results": {"notes": ["With 2% less and more volume (steps of 0.02 in ln V), and the shape and atoms relaxed, the pressure changes by +0.70 and −0.62 GPa, which is a bulk modulus of 32.9 GPa. Each 1% of volume changes a by 0.38% and c by 0.24%.", "The r²SCAN+rVV10 gap changes by −17 meV when squeezed and by +15 meV when stretched, so dE/d ln V is 0.80 eV and dE/dP is −24.4 meV per GPa.", "The gap stays direct, so the least direct gap has nearly the same slope.", "A slope of under 1 eV in the volume is within the method's error, so even its sign is unsure."]}, "run_times": {"this_property": ["r²SCAN+rVV10 relaxation in a fixed cell, 7 runs (7 atoms, 200 k-points): from 7 s (1 step) to 14 s (4 steps) on 16 vCPUs (AMD EPYC), summing to 71 s.", "r²SCAN+rVV10 single point with band energies, 3 runs (7 atoms, 4×4×4 k-mesh, bands at 44 k-points): 15 s each on 4 vCPUs (Intel Xeon), summing to 45 s.", "Together these used 22 vCPU-minutes."]}}